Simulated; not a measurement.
{"formula": "MoO2(HPO4)·H2O", "space_group": "P2_1/m", "property": "refractive index and optical absorption", "method": {"name": "r²SCAN+rVV10 by independent particles, moved to HSE06's gap, without excitons, local fields, phonons or spin–orbit coupling", "program": "dft", "known_error": "In our tests on 54 crystals with direct gaps over 1.2 eV, it missed the refractive index measured below the gap by 3% on average, while Abbe numbers were about a quarter too high, and absorption near the edge was often only half the measured."}, "notes": ["Local fields would lower the index and the absorption most for light polarised perpendicular to its chains.", "The onsets share the error of HSE06's gap. In our tests on 35 oxides of early transition metals to which it gave over 4 eV, HSE06's gap was always wider than the measured one, mostly an edge of absorption, by 1.0 eV on average.", "Coordinates of k are in the reciprocal axes of the conventional cell.", "The remaining notes are on the crystal's structure and ground state.", "In a wide-gap oxide of Ti, V, Nb, Ta, Mo or W, the gap in r²SCAN+rVV10 is typically 0 to 15% below the measured edge of absorption, by our tests."], "structure": {"cell": {"a": 6.652, "b": 6.317, "c": 6.994, "beta": 110.7}, "sites": [["Mo", "2e", 0.2228, 0.25, 0.3351], ["H", "2e", 0.5008, 0.25, 0.8021], ["H", "2e", 0.7542, 0.25, 0.2047], ["H", "2e", 0.8429, 0.25, 0.4445], ["P", "2e", 0.8394, 0.25, 0.8342], ["O", "2e", 0.0421, 0.25, 0.0184], ["O", "2e", 0.2896, 0.25, 0.5952], ["O", "2e", 0.4603, 0.25, 0.2989], ["O", "2e", 0.6458, 0.25, 0.9125], ["O", "2e", 0.8841, 0.25, 0.325], ["O", "4f", 0.1765, 0.5602, 0.3073]], "relaxed_in": "r²SCAN+rVV10", "starting_structure": "a measured one, of the deuterated compound, from the Crystallography Open Database"}, "values": {"refractive_index_at_long_wavelengths": 1.78, "electronic_permittivity": 3.15, "refractive_index_at_589_nm": 1.81, "refractive_index_at_589_nm_by_polarisation": {"along b": 1.75, "perpendicular to the bc plane": 1.79, "along c": 1.9}, "birefringence_at_long_wavelengths": 0.154, "birefringence_at_589_nm": 0.16, "abbe_number": 28, "onset_of_direct_absorption_at_1_per_μm_eV": 4.85, "onset_above_band_gap_eV": 0.19, "onset_of_direct_absorption_at_10_per_μm_eV": 4.92, "direct_absorption_at_589_nm_per_μm": 0, "efficiency_of_an_ideal_solar_cell_0.5_μm_thick_by_direct_absorption_percent": 0.0}, "ground_state": {"method": "r²SCAN+rVV10", "program": "dft", "energy_above_hull_meV_per_atom": 0, "magnetic_order": "none"}, "notes_on_the_results": {"notes": ["Every transition is moved up by 1.19 eV, which makes the least direct gap 4.85 eV, as in HSE06. The band gap in HSE06 is 4.66 eV, and without phonons nothing is absorbed between the two.", "The transition across r²SCAN+rVV10's least direct gap, at a point near k = (0.45, 0.21, −0.49), is weak: its Kane energy 2|p|²/m is 0.44 eV, as a mean over polarisations. The first transition at that point whose mean Kane energy is 1 eV or more lies 1.34 eV higher. But absorption is strong just above that gap, so the transition across the least direct gap doesn't describe the edge.", "Some polarisation reaches 1 per μm at 4.85 eV, and at 5.17 eV all of them do, a spread of 0.32 eV. The first polarisation lies along b and the last at 4° from a, 90° apart.", "Up to 12 eV, the mean ε₂, smoothed, has 6 peaks, of which the lowest in energy and the most prominent are 2.2 at 5.3 eV, 5.0 at 6.3 eV, 3.9 at 6.8 eV and 3.2 at 10.6 eV."]}, "run_times": {"this_property": ["HSE06 single point with band energies (24 atoms, 3×3×3 k-mesh, bands at 10 k-points): 28 s on 16 vCPUs (AMD EPYC).", "r²SCAN+rVV10 single point with independent-particle optics, 2 runs (24 atoms, 72 k-points): 17 s (1 k-point for the optics, 49 empty bands) and 2.9 min (74 empty bands) on 16 vCPUs (AMD EPYC).", "Together these used 58 vCPU-minutes."]}}